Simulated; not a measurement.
{"formula": "CaFeOS", "space_group": "P6_3mc", "property": "a calculation that gave no result", "of": {"calculation": "magnetocrystalline anisotropy", "settings": {"functional": "r2SCAN", "self-consistent": false}}, "method": {"name": "magnetocrystalline anisotropy, for the crystal as relaxed in r²SCAN", "program": "dft"}, "notes": ["The remaining notes are on the crystal's structure and ground state.", "r²SCAN can choose the wrong magnetic order, or give one to a crystal that really has none.", "r²SCAN puts the magnetic metals Cr, Fe and Co too low in energy beside many of their compounds, so this crystal's energy above the hull may be too high."], "caution": "The crystal's structure or ground state is in some doubt; see the notes after the results.", "structure": {"cell": {"a": 3.753, "c": 11.154}, "sites": [["Ca", "2b", "1/3", "2/3", 0], ["Fe", "2a", 0, 0, 0.2342], ["O", "2a", 0, 0, 0.0678], ["S", "2b", "1/3", "2/3", 0.3164]], "relaxed_in": "r²SCAN", "starting_structure": "a measured one from the Crystallography Open Database"}, "ground_state": {"method": "r²SCAN", "program": "dft", "energy_above_hull_meV_per_atom": 44, "magnetic_order": "antiferromagnetic"}, "notes_on_the_results": {"notes": ["The anisotropy is not settled, since the spins' response to spin–orbit coupling comes out unstable. An unstable response may be the method's fault, or the calculated collinear order may be no minimum.", "The remaining notes are on the crystal's structure and ground state.", "In its magnetic order, a distortion shifts atoms by up to 0.08 Å, which is averaged out in the structure that is given.", "Without a U, the gap in r²SCAN of a compound with moments on an open d shell can be several times too narrow."]}, "run_times": {"this_calculation": ["r²SCAN single point with force-theorem magnetic anisotropy, stopped by an error, 3 runs (16 atoms, 64 k-points, spin-polarised): 32 to 65 s each on 16 vCPUs (AMD EPYC), summing to 2.5 min."]}}